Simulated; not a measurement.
{"series": "The ions of Ni(O)X, in the gas", "what_changes": "the ligand X", "about": "These values are gathered from the members' own records, and the series may have further members that aren't given here. A pair of members is compared in the methods that have both. The methods disagree on it if two put it in opposite orders, each by more than any stated margin, and it's otherwise too close to tell if one is within that margin. Signs are counted likewise. A percentage is null where the mean size is within the margin. Agreement between methods doesn't show that they're right.", "quantities": [{"quantity": "the vertical ionisation energy, in eV", "methods_and_checks": ["Single points in PySCF, in a triple-zeta basis with diffuse functions (quadruple zeta for CCSD(T)), on ωB97X-D3(BJ) structures, with a shared spin–orbit shift and, unless the value is vertical, zero-point energy. A member may never have been made. The check that follows covers only the members that are marked as within it. On 24 measured vertical ionisation energies of transition metals' compounds (d⁰ and d¹⁰ halides and oxides, metallocenes and two carbonyls), ωB97M-V is off by a mean of 0.22 eV (2.3%), which passes the limit of 5% that was set beforehand, as do its trends."], "members": [{"member": "Ni(O)H (X = H)", "note": "The methods disagree on the spin of Ni(O)H: the doublet is lower in r²SCAN-D4, by up to 0.20 eV. The relaxed Ni(O)H is taken as the quartet in every method.", "ωB97M-V": 10.86, "PBE0-D3(BJ)": 10.73, "r²SCAN-D4": 10.66, "B2GP-PLYP-D3(BJ)": 10.99, "CCSD(T)": 10.97}, {"member": "NiOF (X = F)", "note": "The double hybrid lies 0.76 eV outside the other functionals' range for this value. Either side may be wrong, as where one determinant describes a species badly.", "ωB97M-V": 11.95, "PBE0-D3(BJ)": 11.87, "r²SCAN-D4": 11.76, "B2GP-PLYP-D3(BJ)": 12.71, "CCSD(T)": 12.24}, {"member": "NiOCl (X = Cl)", "note": "In ωB97M-V, NiOCl⁺ at the neutral's structure is a mixture of spins (⟨S²⟩ is 2.91, against 2.00 for a pure triplet), and no energy is corrected for that.", "ωB97M-V": 11.25, "PBE0-D3(BJ)": 11.16, "r²SCAN-D4": 11.03, "B2GP-PLYP-D3(BJ)": 10.6, "CCSD(T)": 11.28}, {"member": "NiOBr (X = Br)", "note": "In ωB97M-V, NiOBr⁺ at the neutral's structure is a mixture of spins (⟨S²⟩ is 2.97, against 2.00 for a pure triplet), and no energy is corrected for that.", "ωB97M-V": 10.48, "PBE0-D3(BJ)": 10.5, "r²SCAN-D4": 10.47, "B2GP-PLYP-D3(BJ)": 10.58, "CCSD(T)": 10.54}, {"member": "NiOI (X = I)", "note": "The spin–orbit shift, which is only rough for a transition metal's ions, is 0.32 eV for this value. In ωB97M-V, NiOI⁺ at the neutral's structure is a mixture of spins (⟨S²⟩ is 2.99, against 2.00 for a pure triplet), and no energy is corrected for that.", "ωB97M-V": 9.56, "PBE0-D3(BJ)": 9.64, "r²SCAN-D4": 9.67, "B2GP-PLYP-D3(BJ)": 9.62, "CCSD(T)": 9.6}, {"member": "NiO(OH) (X = OH, hydroxo)", "note": "In ωB97M-V, NiO(OH)⁺ at the neutral's structure is a mixture of spins (⟨S²⟩ is 2.86, against 2.00 for a pure triplet), and no energy is corrected for that.", "ωB97M-V": 10.76, "PBE0-D3(BJ)": 10.64, "r²SCAN-D4": 10.46, "B2GP-PLYP-D3(BJ)": 10.27, "CCSD(T)": 10.66}], "agreement": {"margin": 0.05, "all methods": {"on_each_member's_sign": {"agree": 6, "disagree": 0}, "on_each_pair's_order": {"agree": 12, "disagree": 2, "too_close_to_tell": 1}}, "PBE0-D3(BJ) against ωB97M-V": {"on_each_member's_sign": {"agree": 6, "disagree": 0}, "on_each_pair's_order": {"agree": 15, "disagree": 0}, "mean_difference": -0.0533, "mean_absolute_difference_as_percent_of_the_mean_size": 0.8, "mean_absolute_difference_in_changes_between_members_as_percent_of_their_mean_size": 10.3}, "r²SCAN-D4 against ωB97M-V": {"on_each_member's_sign": {"agree": 6, "disagree": 0}, "on_each_pair's_order": {"agree": 14, "disagree": 0, "too_close_to_tell": 1}, "mean_difference": -0.135, "mean_absolute_difference_as_percent_of_the_mean_size": 1.6, "mean_absolute_difference_in_changes_between_members_as_percent_of_their_mean_size": 18.7}, "B2GP-PLYP-D3(BJ) against ωB97M-V": {"on_each_member's_sign": {"agree": 6, "disagree": 0}, "on_each_pair's_order": {"agree": 12, "disagree": 2, "too_close_to_tell": 1}, "mean_difference": -0.015, "mean_absolute_difference_as_percent_of_the_mean_size": 3.4, "mean_absolute_difference_in_changes_between_members_as_percent_of_their_mean_size": 62.3}, "CCSD(T) against ωB97M-V": {"on_each_member's_sign": {"agree": 6, "disagree": 0}, "on_each_pair's_order": {"agree": 15, "disagree": 0}, "mean_difference": 0.0717, "mean_absolute_difference_as_percent_of_the_mean_size": 1.0, "mean_absolute_difference_in_changes_between_members_as_percent_of_their_mean_size": 15.4}}}, {"quantity": "the adiabatic ionisation energy, in eV", "methods_and_checks": ["Single points in PySCF, in a triple-zeta basis with diffuse functions (quadruple zeta for CCSD(T)), on ωB97X-D3(BJ) structures, with a shared spin–orbit shift and, unless the value is vertical, zero-point energy. A member may never have been made. Each ion has the lowest form that any start reached. Other isomers weren't searched for, and may lie lower. The check that follows covers only the members that are marked as within it. On 23 measured adiabatic ionisation energies of transition metals' compounds (small oxides, carbonyls, Cp compounds and three monofluorides), ωB97M-V is off by a mean of 0.22 eV (2.9%), which passes the limit of 5% that was set beforehand, as do its trends."], "members": [{"member": "Ni(O)H (X = H)", "note": "Ni(O)H⁺ has 1 stretched or broken Ni–H bond (2.42 Å) and 1 new O–H contact at a bonding distance (0.97 Å). So this value isn't comparable with an intact ion's. The methods disagree on the spin of Ni(O)H: the doublet is lower in r²SCAN-D4, by up to 0.20 eV. The relaxed Ni(O)H is taken as the quartet in every method.", "ωB97M-V": 6.34, "PBE0-D3(BJ)": 6.44, "r²SCAN-D4": 6.8, "B2GP-PLYP-D3(BJ)": 6.31, "CCSD(T)": 6.43}, {"member": "NiOF (X = F)", "note": "ωB97M-V is 0.49 eV from CCSD(T) for this value, so the main value is unsure. The double hybrid lies 0.63 eV outside the other functionals' range for this value. Either side may be wrong, as where one determinant describes a species badly. Its own record has more doubts.", "ωB97M-V": 11.46, "PBE0-D3(BJ)": 11.5, "r²SCAN-D4": 11.61, "B2GP-PLYP-D3(BJ)": 12.24, "CCSD(T)": 11.94}, {"member": "NiOCl (X = Cl)", "note": "NiOCl⁺ has 1 new O–Cl contact at a bonding distance (1.56 Å). So this value isn't comparable with an intact ion's. ωB97M-V is 0.60 eV from CCSD(T) for this value, so the main value is unsure. In r²SCAN-D4 the adiabatic ionisation energy is above the vertical one, by up to 0.15 eV in electronic energy, which a method's own lowest structures and states couldn't give. These are single points on ωB97X-D3(BJ)'s, so at least one of the two values is poor there. Its own record has more doubts.", "ωB97M-V": 10.41, "PBE0-D3(BJ)": 10.6, "r²SCAN-D4": 11.24, "B2GP-PLYP-D3(BJ)": 9.98, "CCSD(T)": 11.0}, {"member": "NiOBr (X = Br)", "note": "NiOBr⁺ has 1 new O–Br contact at a bonding distance (1.73 Å). So this value isn't comparable with an intact ion's.", "ωB97M-V": 9.81, "PBE0-D3(BJ)": 9.89, "r²SCAN-D4": 10.24, "B2GP-PLYP-D3(BJ)": 9.34, "CCSD(T)": 10.05}, {"member": "NiOI (X = I)", "note": "NiOI⁺ has 1 new O–I contact at a bonding distance (1.93 Å). So this value isn't comparable with an intact ion's. In ωB97M-V, NiOI⁺ is a mixture of spins (⟨S²⟩ is 0.79, against 0.00 for a pure singlet), and no energy is corrected for that. In B2GP-PLYP-D3(BJ), NiOI⁺ slid away from the electronic state that it started in. Its own record has more doubts.", "ωB97M-V": 9.34, "PBE0-D3(BJ)": 9.45, "r²SCAN-D4": 9.72, "B2GP-PLYP-D3(BJ)": 9.26, "CCSD(T)": 9.34}, {"member": "NiO(OH) (X = OH, hydroxo)", "note": "The methods disagree on the spin of NiO(OH)⁺: in CCSD(T) the triplet, at the neutral's structure, is 0.17 eV below the relaxed quintet that is given, in electronic energy. In CCSD(T) the adiabatic ionisation energy is above the vertical one, by up to 0.17 eV in electronic energy, which a method's own lowest structures and states couldn't give. These are single points on ωB97X-D3(BJ)'s, so at least one of the two values is poor there. The singlet of NiO(OH)⁺ lies too close to its quintet to be sure of its spin. Its own record has more doubts.", "ωB97M-V": 10.66, "PBE0-D3(BJ)": 10.56, "r²SCAN-D4": 10.36, "B2GP-PLYP-D3(BJ)": 10.24, "CCSD(T)": 10.8}], "agreement": {"margin": 0.05, "all methods": {"on_each_member's_sign": {"agree": 6, "disagree": 0}, "on_each_pair's_order": {"agree": 14, "disagree": 1}}, "PBE0-D3(BJ) against ωB97M-V": {"on_each_member's_sign": {"agree": 6, "disagree": 0}, "on_each_pair's_order": {"agree": 14, "disagree": 0, "too_close_to_tell": 1}, "mean_difference": 0.07, "mean_absolute_difference_as_percent_of_the_mean_size": 1.1, "mean_absolute_difference_in_changes_between_members_as_percent_of_their_mean_size": 5.6}, "r²SCAN-D4 against ωB97M-V": {"on_each_member's_sign": {"agree": 6, "disagree": 0}, "on_each_pair's_order": {"agree": 14, "disagree": 1}, "mean_difference": 0.325, "mean_absolute_difference_as_percent_of_the_mean_size": 4.4, "mean_absolute_difference_in_changes_between_members_as_percent_of_their_mean_size": 22.0}, "B2GP-PLYP-D3(BJ) against ωB97M-V": {"on_each_member's_sign": {"agree": 6, "disagree": 0}, "on_each_pair's_order": {"agree": 15, "disagree": 0}, "mean_difference": -0.108, "mean_absolute_difference_as_percent_of_the_mean_size": 3.8, "mean_absolute_difference_in_changes_between_members_as_percent_of_their_mean_size": 25.8}, "CCSD(T) against ωB97M-V": {"on_each_member's_sign": {"agree": 6, "disagree": 0}, "on_each_pair's_order": {"agree": 14, "disagree": 1}, "mean_difference": 0.257, "mean_absolute_difference_as_percent_of_the_mean_size": 2.7, "mean_absolute_difference_in_changes_between_members_as_percent_of_their_mean_size": 14.0}}}, {"quantity": "the adiabatic electron affinity, in eV", "methods_and_checks": ["Single points in PySCF, in a triple-zeta basis with diffuse functions (quadruple zeta for CCSD(T)), on ωB97X-D3(BJ) structures, with a shared spin–orbit shift and, unless the value is vertical, zero-point energy. A member may never have been made. Each ion has the lowest form that any start reached. Other isomers weren't searched for, and may lie lower. The check that follows covers only the members that are marked as within it. On 36 measured adiabatic electron affinities of transition metals' compounds (mostly oxides and carbonyls, with only two halides), ωB97M-V is off by a mean of 0.20 eV (9.8%), which passes the limit of 12% that was set beforehand, as do its trends."], "members": [{"member": "Ni(O)H (X = H)", "note": "The methods disagree on the spin of Ni(O)H: the doublet is lower in r²SCAN-D4, by up to 0.20 eV. The relaxed Ni(O)H is taken as the quartet in every method.", "ωB97M-V": 2.67, "PBE0-D3(BJ)": 2.59, "r²SCAN-D4": 2.7, "B2GP-PLYP-D3(BJ)": 2.87, "CCSD(T)": 2.95}, {"member": "NiOF (X = F)", "ωB97M-V": 3.17, "PBE0-D3(BJ)": 3.0, "r²SCAN-D4": 3.0, "B2GP-PLYP-D3(BJ)": 2.64, "CCSD(T)": 3.1}, {"member": "NiOCl (X = Cl)", "ωB97M-V": 3.33, "PBE0-D3(BJ)": 3.18, "r²SCAN-D4": 3.18, "B2GP-PLYP-D3(BJ)": 3.67, "CCSD(T)": 3.33}, {"member": "NiOBr (X = Br)", "ωB97M-V": 3.37, "PBE0-D3(BJ)": 3.21, "r²SCAN-D4": 3.2, "B2GP-PLYP-D3(BJ)": 3.7, "CCSD(T)": 3.57}, {"member": "NiOI (X = I)", "ωB97M-V": 3.42, "PBE0-D3(BJ)": 3.25, "r²SCAN-D4": 3.22, "B2GP-PLYP-D3(BJ)": 3.74, "CCSD(T)": 3.62}, {"member": "NiO(OH) (X = OH, hydroxo)", "ωB97M-V": 2.78, "PBE0-D3(BJ)": 2.66, "r²SCAN-D4": 2.72, "B2GP-PLYP-D3(BJ)": 3.07, "CCSD(T)": 3.02}], "agreement": {"margin": 0.05, "all methods": {"on_each_member's_sign": {"agree": 6, "disagree": 0}, "on_each_pair's_order": {"agree": 9, "disagree": 2, "too_close_to_tell": 4}}, "PBE0-D3(BJ) against ωB97M-V": {"on_each_member's_sign": {"agree": 6, "disagree": 0}, "on_each_pair's_order": {"agree": 13, "disagree": 0, "too_close_to_tell": 2}, "mean_difference": -0.142, "mean_absolute_difference_as_percent_of_the_mean_size": 4.5, "mean_absolute_difference_in_changes_between_members_as_percent_of_their_mean_size": 10.7}, "r²SCAN-D4 against ωB97M-V": {"on_each_member's_sign": {"agree": 6, "disagree": 0}, "on_each_pair's_order": {"agree": 11, "disagree": 0, "too_close_to_tell": 4}, "mean_difference": -0.12, "mean_absolute_difference_as_percent_of_the_mean_size": 4.2, "mean_absolute_difference_in_changes_between_members_as_percent_of_their_mean_size": 26.4}, "B2GP-PLYP-D3(BJ) against ωB97M-V": {"on_each_member's_sign": {"agree": 6, "disagree": 0}, "on_each_pair's_order": {"agree": 11, "disagree": 2, "too_close_to_tell": 2}, "mean_difference": 0.158, "mean_absolute_difference_as_percent_of_the_mean_size": 10.7, "mean_absolute_difference_in_changes_between_members_as_percent_of_their_mean_size": 84.0}, "CCSD(T) against ωB97M-V": {"on_each_member's_sign": {"agree": 6, "disagree": 0}, "on_each_pair's_order": {"agree": 13, "disagree": 0, "too_close_to_tell": 2}, "mean_difference": 0.142, "mean_absolute_difference_as_percent_of_the_mean_size": 5.3, "mean_absolute_difference_in_changes_between_members_as_percent_of_their_mean_size": 43.5}}}, {"quantity": "the peak of the total cross section for ionisation by electrons, in Å²", "methods_and_checks": ["The binary-encounter-Bethe (BEB) model, on PySCF's Hartree–Fock orbitals with its threshold moved to DFT's ionisation energy, or on G₀W₀'s levels from ωB97X-D3(BJ). Both have core potentials beyond Ne. On 1 measured peak cross section of a transition metal's compound, BEB on Hartree–Fock's levels is off by 0.30 Å² (2.0%), but that is too few to judge."], "members": [{"member": "Ni(O)H (X = H)", "note": "The methods disagree on the spin of Ni(O)H: the doublet is lower in r²SCAN-D4, by up to 0.20 eV. The relaxed Ni(O)H is taken as the quartet in every method.", "BEB on Hartree–Fock's levels": 4.65, "BEB on G₀W₀'s levels": 5.42}, {"member": "NiOF (X = F)", "BEB on Hartree–Fock's levels": 5.13, "BEB on G₀W₀'s levels": 6.14}, {"member": "NiOCl (X = Cl)", "BEB on Hartree–Fock's levels": 6.98, "BEB on G₀W₀'s levels": 7.94}, {"member": "NiOBr (X = Br)", "BEB on Hartree–Fock's levels": 7.92, "BEB on G₀W₀'s levels": 8.8}, {"member": "NiOI (X = I)", "BEB on Hartree–Fock's levels": 9.1, "BEB on G₀W₀'s levels": 9.96}, {"member": "NiO(OH) (X = OH, hydroxo)", "BEB on Hartree–Fock's levels": 5.79, "BEB on G₀W₀'s levels": 7.12}], "agreement": {"BEB on G₀W₀'s levels against BEB on Hartree–Fock's levels": {"on_each_member's_sign": {"agree": 6, "disagree": 0}, "on_each_pair's_order": {"agree": 15, "disagree": 0}, "mean_difference": 0.968, "mean_absolute_difference_as_percent_of_the_mean_size": 14.7, "mean_absolute_difference_in_changes_between_members_as_percent_of_their_mean_size": 10.5}}}, {"quantity": "the mean static electronic polarisability, in Å³", "methods_and_checks": ["ωB97M-V without its VV10 term, in PySCF, with all electrons in x2c-TZVPPall and diffuse functions. The polarisability is the electronic part alone, from the dipole in small static fields. The check that follows covers only the members that are marked as within it. On 16 measured polarisabilities (of hydrides, halides, three metallocenes and OsO4), ωB97M-V is off by a mean of 0.31 Å³ (3.6%), which passes the limit of 6% that was set beforehand, as do its trends."], "members": [{"member": "Ni(O)H (X = H)", "note": "The methods disagree on the spin of Ni(O)H: the doublet is lower in r²SCAN-D4, by up to 0.20 eV. The relaxed Ni(O)H is taken as the quartet in every method.", "ωB97M-V": 4.84}, {"member": "NiOF (X = F)", "ωB97M-V": 4.32}, {"member": "NiOCl (X = Cl)", "ωB97M-V": 6.75}, {"member": "NiOBr (X = Br)", "ωB97M-V": 8.06}, {"member": "NiOI (X = I)", "ωB97M-V": 10.3}, {"member": "NiO(OH) (X = OH, hydroxo)", "ωB97M-V": 5.29}]}]}